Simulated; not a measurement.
{"fragment": "SiHBr3", "formula": "SiHBr3", "face": "tetragonal WSi₂(112)", "about": "Part of a network of reactions for the thermal atomic layer deposition of WSi2 on itself. The slab was cut from the crystal at rev-vdW-DF2's lattice (a = 3.226, c = 7.858 Å), and is 8.4 Å thick, with its lowest 57% of atoms held and Si outermost. In rev-vdW-DF2 it had the lowest surface energy of 19 endings of 9 low-index faces that aren't polar, each in its smallest cell, at chemical potentials midway between those of the film's equilibria with its two neighbouring solids. In rev-vdW-DF2's tests of this slab with Cl, CO and an adatom, a finer k-mesh than the energies' moved an energy of adsorption by up to 0.005 eV (0.3%), a wider cell (where the site was the same) by 0.04 eV (2.4%), and more held layers by 0.09 eV (5.5%), where the percentages are of those energies' mean size. Its outer atoms shift off their symmetric places, in patterns that lie within 0.02 eV a cell of one another. The film is taken to be this form of the crystal, though it may grow in another, or be amorphous.", "method": "Plane-wave PAW DFT. rev-vdW-DF2 made the structures and vibrations, from starts that learned potentials proposed, and r²SCAN+rVV10, optB88-vdW and RPBE are single points on those structures. optB88-vdW is close kin to rev-vdW-DF2, so their agreement shows little, and RPBE has no dispersion, so it binds large fragments too weakly. A star marks what is adsorbed. Each fragment is alone in its cell on a clean face, where a film that grows is crowded and rough. Energies are electronic, with no zero-point energy unless they say so. The slab is W24Si60, with its lowest 48 atoms held, in a cell of 1.24 nm² by 27.5 Å, with a dipole correction. Its k-mesh is 2×2 shifted for structures and 3×3 for energies, which are extrapolated from a Gaussian smearing of 0.2 eV. Each energy had a search for lower electronic states. rev-vdW-DF2's also tested for a magnet, and the other methods have spin only where it found one. Free molecules and solids were relaxed in rev-vdW-DF2 too, in cells and meshes of their own, and each method has one cutoff for them and the slab. Atoms count as bonded within 1.22 times the sum of their covalent radii plus 0.1 Å, and hollows of different stacking aren't told apart. Wavenumbers are with the slab held still, so by the reduced mass the stretch of a bond to one of its atoms is too low, by up to about half where that atom is much the lighter.", "search": "The learned potential PET-MAD relaxed 112 starts, which were made by bringing the free molecule down onto the face, so a form that lies behind a barrier isn't among them. It then tried 64 changes to the lowest. Another learned potential relaxed 144 more starts. DFT relaxed 5 of the proposed structures.", "known_errors": ["Against 9 binding energies of H, O and small molecules on Ru, Rh and Ir, derived from measurements, the mean absolute error was 0.33 eV (29% of the mean size) in rev-vdW-DF2, 0.49 (43%) in r²SCAN+rVV10, 0.33 (29%) in optB88-vdW and 0.29 (25%) in RPBE. In rev-vdW-DF2, all of them were too strong. RPBE's error is mostly that of NH₃ and two alkanes, which it binds too weakly or not at all. In rev-vdW-DF2, 7 differences between them of over 0.2 eV (0.61 on average) were 25% off, and 100% had the right sign. So rev-vdW-DF2 missed our pass mark (0.2 eV and 25%, with differences under 50% off and 85% right in sign). Trends between faces are barely tested. No measured case had a halogen, a precursor or a large ligand, or was on Mo or a compound.", "A random 75 early fragments were searched again, about three times as hard and from another seed. In rev-vdW-DF2 that found a state over 0.1 eV lower (3% of a mean formation energy) in 6 of them, by at most 0.8 eV. The larger ones among them had had about 50 to 65 starts on PET-MAD, where later ones have 112."], "adsorption_energy_eV": {"reaction": "SiHBr3(g) → SiHBr3*", "rev-vdW-DF2": -0.51, "r²SCAN+rVV10": -0.52, "optB88-vdW": -0.62, "RPBE": 0.25, "range": "0.87 eV, 183% of their mean size (0.11 eV without RPBE)", "signs": "differ, but only by RPBE's"}, "formation_energy_eV": {"reaction": "3 HBr(g) + SiH4(g) → SiHBr3* + 3 H2(g)", "rev-vdW-DF2": -2.8, "r²SCAN+rVV10": -2.93, "optB88-vdW": -2.98, "RPBE": -1.8, "range": "1.18 eV, 45% of their mean size (0.18 eV without RPBE)", "signs": "agree"}, "desorption": {"about": "Whole, by detailed balance with an ideal gas, assuming that every collision sticks with no barrier, on 15 sites a nm². It may react sooner. The adsorbate's atoms vibrate harmonically on a rigid slab, with imaginary modes and those under 50 cm⁻¹ raised to that, which understates the entropy of what is loosely bound.", "°C": [200, 300, 400], "rev-vdW-DF2_zero_point_change_on_adsorbing_eV": 0.02, "free_energy_of_adsorption_at_10_Pa_eV": {"rev-vdW-DF2": [0.78, 1.04, 1.29], "r²SCAN+rVV10": [0.77, 1.02, 1.27], "optB88-vdW": [0.67, 0.92, 1.17]}, "log10_rate_constant_per_s": {"rev-vdW-DF2": [12.0, 12.8, 13.3], "r²SCAN+rVV10": [11.8, 12.6, 13.1], "optB88-vdW": [10.8, 11.8, 12.4], "range": [1.2, 1.0, 0.9]}, "unbound_at_this_structure_or_too_weakly_bound_for_a_rate_in": ["RPBE"]}, "in_rev-vdW-DF2": {"bonded": "no bond to the slab", "bonds_to_the_slab_Å": "none, and the nearest contact is 3.48 Å", "own_bonds_Å": {"Br1–Si2": 2.23, "Si2–H3": 1.48, "Si2–Br4": 2.21, "Si2–Br5": 2.22}, "bader_charge_e": -0.02, "bader_charges_e": {"Br1": -0.64, "Si2": 2.53, "H3": -0.61, "Br4": -0.65, "Br5": -0.65}, "work_function_eV": {"clean": 4.63, "with_it": 4.33}, "largest_move_of_a_slab_atom_Å": 0.04, "wavenumbers_cm-1": "6 9 13 30 32 36 99 101 155 337 439 448 726 731 2210", "poses_and_their_eV_above_it_on_the_structures_mesh": [["no bond to the slab", 0.0], ["no bond to the slab", 0.02]], "structure_Å": "Br1 0.00 0.00 3.26; Si2 1.76 1.24 3.82; H3 1.92 1.20 5.29; Br4 1.43 3.33 3.19; Br5 3.58 0.39 2.87"}, "run_times": ["a search for a fragment's poses with the learned potential PET-MAD (89 atoms): 579 s on 16 vCPUs (Intel Xeon).", "relaxations with a learned potential, and not DFT (89 atoms): 18 s on one shared H100.", "rev-vdW-DF2 relaxation of a slab, 6 runs (84 to 89 atoms): 26 to 360 s each on 16 vCPUs (AMD EPYC, Intel Xeon).", "rev-vdW-DF2 single point on a slab, with a search for lower electronic states, 3 runs (84 to 89 atoms): 15 to 298 s each on 16 vCPUs (AMD EPYC).", "r²SCAN+rVV10 single point on a slab, with a search for lower electronic states, 2 runs (84 to 89 atoms): 90 to 222 s each on 16 vCPUs (AMD EPYC, Intel Xeon).", "optB88-vdW single point on a slab, with a search for lower electronic states, 2 runs (84 to 89 atoms): 30 to 42 s each on 16 vCPUs (AMD EPYC).", "RPBE single point on a slab, with a search for lower electronic states, 2 runs (84 to 89 atoms): 39 s each on 16 vCPUs (Intel Xeon).", "rev-vdW-DF2 force constants of an adsorbate by finite differences in the DFT code (89 atoms): 297 s on 16 vCPUs (AMD EPYC)."]}